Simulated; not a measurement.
{"material": "amorphous Si₇₉B₁₂Ba₉ oxynitride with 19% N", "family": "silicate glasses and oxynitrides", "design": {"base": "Si", "second": "Ba", "second_percent": 9, "third": "B", "third_percent": 12, "fourth": null, "fourth_percent": 0, "nitrogen": 19}, "nominal_atomic_percent": {"B": 4.46, "Ba": 3.35, "N": 11.94, "O": 50.88, "Si": 29.37}, "method": "One cell of this glass, which learned potentials quenched from the melt and DFT then relaxed. One cell's values scatter about the glass's. Springs kept the hot anions from pairing. So fast a quench leaves more disorder than a real glass has, and the composition may really crystallise or unmix. VASP then calculated the cells in r²SCAN+rVV10 at one k-point, without spin. A cell counts as relaxed if no force is over 0.15 eV/Å. A learned potential proposes how the ions follow a strain or a field, and directions in which it slides are pinned. That can leave one cell's modulus a fifth too high. The moduli are Voigt's averages, an upper bound. Neighbours are counted within 1.32 times the cation's usual distance to its three nearest anions, and their means are over the cations. The mean bond length averages each kind of bond's median. The formation energy is from the elements' crystals and molecules, whose runs had their own cutoff and k-meshes, with no correction. The electrons' responses are plain r²SCAN's. The spectrum is of independent electrons on a finer mesh, with the empty bands raised by HSE06's shift. Tauc's line is fitted where α is 30,000 to 200,000 per cm, and no gap is given where it ends well below the cells' lowest transitions. The index is at 633 nm, from ε∞ in a finite field, with that spectrum's dispersion.", "check_against_measurements": {"summary": "Against measurements on dense films and bulk glasses of oxides and oxynitrides, this method's mean error, and its root-mean-square error in a change, were: density 1% low and 5% (45 cases); Young's modulus 18% low and 21% (29 cases); index 1% high and 3% (34 cases); dielectric constant κ 3% low and 37% (76 cases); Tauc gap 13% low and 23% (31 cases, and 1 with no value). Over amorphous materials of all sorts, they were 1% high and 2% for 50 bond lengths, and 1% high and 13% for 53 coordination numbers. No formation energy or thermal conductivity was compared.", "properties": {"density": {"bar": "met", "least_change_taken_as_resolved": "12%"}, "Young's modulus": {"bar": "missed, with an error in a change of 21% (23% among films), against a bar of 11% and 64% for predicting no change", "least_change_taken_as_resolved": "26%"}, "refractive index": {"bar": "missed, with an error in a change of 4.1% among films, against a bar of 3.5% and 19% for predicting no change", "least_change_taken_as_resolved": "7%"}, "dielectric constant κ": {"bar": "missed, with an error in a change of 37% (45% among films), against a bar of 15% and 90% for predicting no change", "least_change_taken_as_resolved": "57%"}, "Tauc gap": {"bar": "missed, with an error in a change of 23%, against a bar of 9% and 39% for predicting no change", "least_change_taken_as_resolved": "26%"}, "mean bond length": {"bar": "missed, with an error in a change of 2.7% among films, against a bar of 2% and 22% for predicting no change", "least_change_taken_as_resolved": "4%"}, "mean coordination number": {"bar": "missed, with an error in a change of 13% (15% among films), against a bar of 10% and 69% for predicting no change", "least_change_taken_as_resolved": "17%"}}}, "caution": "Some of these results are doubtful; see the notes after them.", "atoms_in_the_cell": {"B": 4, "Ba": 4, "N": 12, "O": 50, "Si": 29}, "density_g_per_cm3": 2.944, "youngs_modulus_gpa": 86.754, "mean_coordination": 4.297, "mean_bond_length_angstrom": 1.887, "formation_energy_ev_per_atom": -2.553, "bulk_modulus_gpa": 61.909, "shear_modulus_gpa": 34.251, "failures": [], "structure_from_the_learned_potential": {"cubic_cell_side_angstrom": 11.03, "positions_angstrom": {"B": [[2.14, 6.006, 5.711], [5.202, 2.387, 4.028], [5.645, 10.504, 3.816], [8.663, 6.996, 5.577]], "Ba": [[7.564, 7.789, 10.022], [2.517, 2.965, 5.812], [8.491, 3.162, 8.91], [2.552, 6.394, 0.9]], "N": [[4.929, 7.851, 5.256], [9.833, 9.153, 10.352], [1.487, 9.094, 0.258], [8.471, 2.365, 3.859], [2.193, 7.156, 4.773], [8.697, 7.72, 4.275], [2.43, 10.425, 9.251], [4.07, 6.011, 3.052], [1.223, 5.263, 6.374], [8.131, 4.846, 3.95], [10.163, 5.308, 8.258], [3.996, 10.071, 0.616]], "O": [[3.521, 5.508, 5.716], [6.008, 3.026, 10.742], [10.633, 5.976, 10.779], [3.261, 7.908, 9.391], [5.141, 9.666, 9.284], [9.829, 6.48, 5.927], [1.383, 2.165, 9.273], [7.508, 5.139, 10.2], [9.529, 0.871, 10.426], [7.47, 6.777, 6.252], [2.254, 0.395, 2.059], [10.654, 10.548, 1.46], [9.283, 9.558, 6.124], [10.11, 3.888, 5.8], [3.824, 2.317, 1.061], [7.576, 0.669, 6.208], [9.047, 10.518, 3.805], [3.958, 1.882, 3.625], [6.237, 2.139, 8.001], [1.931, 0.989, 7.005], [11.009, 11.018, 8.552], [5.495, 7.396, 7.911], [8.401, 0.878, 1.743], [10.578, 2.255, 1.391], [6.65, 6.858, 2.905], [1.603, 5.071, 9.346], [10.812, 7.728, 1.622], [5.564, 5.247, 1.007], [5.093, 10.54, 5.063], [3.571, 3.573, 9.839], [4.947, 7.68, 1.124], [8.445, 10.462, 8.43], [0.14, 9.028, 4.294], [0.047, 4.928, 2.081], [5.205, 9.608, 2.901], [2.264, 8.818, 2.62], [6.797, 9.232, 6.746], [8.791, 6.281, 1.764], [7.755, 3.768, 1.416], [5.936, 3.136, 3.157], [3.797, 9.285, 7.139], [1.741, 2.868, 2.75], [2.648, 9.742, 4.913], [7.693, 3.298, 6.271], [5.462, 2.249, 5.363], [6.802, 9.489, 0.667], [1.488, 3.709, 0.375], [0.825, 7.605, 9.095], [6.584, 0.419, 3.513], [4.427, 1.106, 9.859]], "Si": [[8.156, 0.744, 3.338], [6.72, 4.375, 0.29], [3.999, 10.612, 10.013], [7.519, 3.526, 2.98], [5.339, 6.42, 2.117], [1.704, 8.645, 4.179], [9.584, 9.186, 4.556], [1.853, 8.791, 9.632], [3.865, 6.64, 4.559], [9.734, 10.547, 9.45], [10.83, 9.107, 0.644], [10.317, 6.198, 1.301], [9.817, 0.852, 1.001], [8.144, 6.446, 3.263], [0.24, 6.029, 9.237], [6.639, 2.027, 6.509], [8.025, 10.286, 6.868], [8.718, 3.613, 5.054], [6.182, 7.754, 6.426], [1.948, 3.565, 9.852], [1.478, 0.65, 8.456], [4.079, 9.369, 5.554], [10.638, 5.254, 6.656], [5.394, 9.284, 1.293], [4.414, 8.515, 8.403], [2.497, 9.92, 1.424], [4.505, 2.5, 10.622], [2.973, 1.831, 2.322], [0.614, 3.416, 1.685]]}}, "structure_relaxed_by_dft": {"cubic_cell_side_angstrom": 11.024, "positions_angstrom": {"B": [[2.14, 5.996, 5.724], [5.206, 2.382, 4.02], [5.634, 10.507, 3.818], [8.663, 6.982, 5.585]], "Ba": [[7.561, 7.8, 10.003], [2.57, 2.965, 5.822], [8.463, 3.171, 8.897], [2.543, 6.403, 0.881]], "N": [[4.932, 7.845, 5.253], [9.829, 9.162, 10.337], [1.48, 9.087, 0.26], [8.474, 2.361, 3.854], [2.191, 7.15, 4.786], [8.689, 7.714, 4.286], [2.431, 10.415, 9.245], [4.05, 6.012, 3.048], [1.226, 5.242, 6.377], [8.142, 4.843, 3.949], [10.151, 5.299, 8.262], [3.992, 10.052, 0.609]], "O": [[3.533, 5.501, 5.72], [6.019, 3.023, 10.729], [10.65, 5.994, 10.778], [3.261, 7.896, 9.41], [5.143, 9.644, 9.278], [9.832, 6.464, 5.924], [1.401, 2.16, 9.256], [7.498, 5.159, 10.192], [9.529, 0.889, 10.415], [7.468, 6.758, 6.258], [2.256, 0.389, 2.065], [10.648, 10.557, 1.457], [9.271, 9.565, 6.126], [10.105, 3.868, 5.813], [3.832, 2.308, 1.052], [7.554, 0.667, 6.199], [9.025, 10.505, 3.795], [3.965, 1.869, 3.615], [6.209, 2.14, 8.0], [1.95, 0.975, 6.986], [11.0, 11.022, 8.53], [5.49, 7.369, 7.914], [8.384, 0.883, 1.733], [10.567, 2.266, 1.404], [6.639, 6.842, 2.908], [1.608, 5.076, 9.336], [10.793, 7.743, 1.631], [5.545, 5.234, 1.009], [5.095, 10.529, 5.074], [3.583, 3.577, 9.829], [4.951, 7.673, 1.118], [8.431, 10.484, 8.428], [0.136, 9.032, 4.301], [0.053, 4.937, 2.078], [5.195, 9.609, 2.901], [2.261, 8.8, 2.622], [6.792, 9.212, 6.767], [8.781, 6.285, 1.759], [7.759, 3.779, 1.409], [5.943, 3.142, 3.159], [3.783, 9.251, 7.142], [1.755, 2.876, 2.741], [2.648, 9.737, 4.911], [7.682, 3.287, 6.267], [5.451, 2.249, 5.361], [6.809, 9.482, 0.676], [1.479, 3.7, 0.359], [0.825, 7.61, 9.071], [6.564, 0.44, 3.511], [4.435, 1.098, 9.844]], "Si": [[8.143, 0.746, 3.33], [6.714, 4.382, 0.29], [4.003, 10.599, 10.005], [7.527, 3.528, 2.974], [5.328, 6.413, 2.117], [1.698, 8.638, 4.182], [9.571, 9.183, 4.556], [1.849, 8.789, 9.629], [3.864, 6.633, 4.561], [9.729, 10.559, 9.439], [10.817, 9.113, 0.642], [10.311, 6.211, 1.302], [9.807, 0.865, 1.0], [8.14, 6.445, 3.265], [0.243, 6.032, 9.223], [6.62, 2.026, 6.508], [8.008, 10.285, 6.87], [8.715, 3.605, 5.055], [6.179, 7.735, 6.43], [1.959, 3.567, 9.833], [1.486, 0.644, 8.439], [4.074, 9.358, 5.559], [10.636, 5.237, 6.659], [5.392, 9.279, 1.293], [4.409, 8.487, 8.407], [2.495, 9.905, 1.426], [4.516, 2.493, 10.605], [2.978, 1.825, 2.316], [0.619, 3.424, 1.685]]}}, "notes_on_the_results": {"known_limit": "Over the 6 cells of amorphous Si₇₉B₁₂Ba₉ oxynitride with 19% N, 3 of the 26 B atoms have only two neighbours. The learned potential's fast quench often leaves such atoms, so boron's coordination here, and the properties that depend on it, needn't be a real glass's."}, "run_times": ["melt and quench on the learned potential PET-MAD-S 1.6 (with VASP's single points, to correct its pressure), 6 runs (97 to 100 atoms): 4,693 to 6,536 s each on 4 vCPUs (AMD EPYC, Intel Xeon).", "r²SCAN+rVV10 relaxation in VASP, 6 runs (97 to 100 atoms): 374 to 1,144 s each on 16 vCPUs (AMD EPYC, Intel Xeon).", "r²SCAN response to a field in VASP, 4 runs (97 to 100 atoms): 850 to 2,157 s each on 16 vCPUs (AMD EPYC, Intel Xeon).", "r²SCAN+rVV10 force constants in VASP, 4 runs (97 to 100 atoms): 676 to 826 s each on 16 vCPUs (AMD EPYC, Intel Xeon).", "r²SCAN+rVV10 elastic constants in VASP, 5 runs (97 to 100 atoms): 1,018 to 1,934 s each on 16 vCPUs (AMD EPYC, Intel Xeon).", "HSE06 levels in VASP, 4 runs (97 to 100 atoms): 168 to 284 s each on 16 vCPUs (AMD EPYC, Intel Xeon).", "r²SCAN optical spectrum in VASP, 4 runs (97 to 100 atoms): 441 to 953 s each on 16 vCPUs (AMD EPYC, Intel Xeon).", "r²SCAN response to a field in VASP (again, by damped steps, as the Born charges had missed their sum rule) (99 atoms): 1,830 s on 16 vCPUs (AMD EPYC).", "r²SCAN+rVV10 elastic constants in VASP, with no result: 879 s on 16 vCPUs (AMD EPYC)."]}